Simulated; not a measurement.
{"formula": "Pr3UO6Cl3", "space_group": "P6_3/m", "property": "vacancy", "of": {"defect": "Cl vacancy", "charge": 0}, "method": {"name": "r²SCAN supercell, relaxed in a fixed cell", "program": "our DFT code", "known_error": "In 25 pure metals the vacancy's energy was 0.3 eV from the measured one on average and up to 1.1 eV off, and five vacancies other than O's in compounds with a gap were 0.2 to 1.1 eV too low; no alloy or metallic compound was checked, and of magnetic compounds only two oxides, whose O vacancies were 0.3 and 0.9 eV too high."}, "notes": ["It is in a supercell of 78 atoms that repeats every 11.0 Å.", "The 4f electrons of Pr are held in the core, so a vacancy's electrons or holes can't change their number here. If they do in the real crystal, the vacancy takes less energy.", "In the compound the chemical potential of Cl is at most its element's, and wherever it is lower, the vacancy costs less by as much.", "Only the neutral defect was calculated, though in a crystal with a gap a charged one may cost less.", "The values leave out spin–orbit coupling.", "The remaining notes are on the crystal's structure and ground state.", "Pr is calculated as trivalent, with its 4f electrons held in the core, so their moment and levels are left out. Its PAW file is pslibrary's, regenerated with an added f projector that was set by agreement with VASP.", "Pr's filled 4f level can really lie above the anions' bands, and narrow the gap greatly.", "Where empty 5f levels set the gap, that in r²SCAN can be far narrower than a hybrid functional's, and we haven't tested it against measurement.", "With spin–orbit coupling a gap in r²SCAN is usually too narrow, so it needn't be nearer the real one than the gap without.", "The ground state's values with spin–orbit coupling are our DFT code's without it, plus the changes that VASP finds in r²SCAN, since our DFT code can't add it with our PAW files that hold 4f electrons in the core."], "caution": "The crystal's structure or ground state is in some doubt; see the notes after the results.", "values": {"formation_energy_with_its_atom_put_in_its_element_eV": 2.87, "the_same_with_no_atom_moved_eV": 3.45, "element_as": "Cl₂ molecules", "change_of_net_moment_without_4f_moments_muB": 1.0}, "structure": {"cell": {"a": 9.475, "c": 5.587}, "sites": [["Pr", "6h", 0.4042, 0.0908, 0.25], ["U", "2c", "1/3", "2/3", 0.25], ["O", "12i", 0.1521, 0.517, 0.0074], ["Cl", "6h", 0.0581, 0.8099, 0.25]], "relaxed_in": "r²SCAN", "starting_structure": "a calculated one from the Materials Project"}, "ground_state": {"method": "r²SCAN", "program": "our DFT code", "energy_above_hull_meV_per_atom": 0, "magnetic_order_without_4f_moments": "none"}, "notes_on_the_results": {"notes": ["Relaxing moves the nearest atoms: 4 Pr by 0.07 Å outwards on average; 6 O by between 0.15 Å inwards and 0.05 Å outwards; 1 U by 0.03 Å inwards; 4 Cl by 0.06 Å inwards on average.", "The crystal's gap in r²SCAN is 1.72 eV, and the vacancy leaves 1.0 electrons in levels about 0.2 eV under the conduction band. In so small a cell, the vacancy's energy can lie 0.5 eV from a lone one's.", "A learned potential (PET-OMat) gave DFT its first guess, and found no other low minimum by pushing the atoms around this vacancy.", "The remaining notes are on the crystal's structure and ground state.", "The ground state's band edges weren't searched for again with spin–orbit coupling, so its gap with that may be too wide."]}, "run_times": {"this_property": ["The learned potential PET-OMat, relaxations of a supercell with a vacancy (77 atoms, 1 defect position): 83 s on 16 vCPUs (AMD EPYC).", "Our DFT code, r²SCAN relaxation in a fixed cell, 3 runs (2×2×2 k-mesh): from 81 s (77 atoms, 4 steps) to 4.0 min (77 atoms, spin-polarised, 12 steps) on 16 vCPUs (Intel Xeon), summing to 6.8 min.", "Our DFT code, r²SCAN single point, 5 runs (77 atoms, spin-polarised): from 71 s (2×2×2 k-mesh) to 6.3 min (3×3×3 k-mesh) on 16 vCPUs (Intel Xeon), summing to 14 min.", "Our DFT code, r²SCAN single point, 2 runs (26 atoms): 22 s (24 k-points) and 35 s (81 k-points) on 4 vCPUs (Intel Xeon).", "Together these used 5.9 vCPU-hours.", "Its runs, timed or not, include those on the perfect crystal, but not any shared ones behind its element's energy."]}}